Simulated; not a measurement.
{"formula": "BaPtIn3", "space_group": "P4/nmm", "property": "optical response and colour of a metal", "method": {"name": "r²SCAN", "program": "dft", "known_error": "In our tests on 21 metals, its reflectance near 633 nm missed the measured one by 4 percentage points in the median, but by 19 to 28 in copper, TiN and AuAl₂, and in an earlier test by 38 in VN."}, "notes": ["The spectrum is that of independent particles, without local fields or spin–orbit coupling. The free electrons' damping isn't calculated, but taken as 0.1 eV. The transitions between bands are smeared by 0.1 eV, and their lifetimes, which would smooth peaks and dips, are left out.", "A reflectance is a flat surface's at normal incidence, and the colour is that of its mirror reflection in daylight. They and ε are means over polarisations. The film is free-standing and has that mean ε, and the sunlight is AM1.5G. The sphere is far smaller than the wavelength, and a value for a range is a mean over photon energy. The dip is the lowest clear local minimum from 390 to 750 nm, and its place is only rough.", "The lowest plasmon is taken as the first energy at which ε₁ rises through zero with an ε₂ under 2, or under 5 if that zero is sharp. The strongest peak of energy loss can lie far higher. Over 8 eV ε₁ often grazes zero, so the plasmon can be many eV wide, and another zero could have counted. Its energy hasn't been tested against measurement."], "structure": {"origin_choice": 2, "cell": {"a": 4.842, "c": 11.512}, "sites": [["Ba", "2c", 0.25, 0.25, 0.2384], ["Pt", "2c", 0.25, 0.25, 0.889], ["In", "2a", 0.75, 0.25, 0], ["In", "2b", 0.75, 0.25, 0.5], ["In", "2c", 0.25, 0.25, 0.6575]], "relaxed_in": "r²SCAN", "starting_structure": "a guess, made by putting other elements into another crystal's structure, and relaxing or resizing it with learned potentials"}, "values": {"unscreened_plasma_energy_of_free_electrons_eV": 4.3, "least_unscreened_plasma_energy_over_polarisations_eV": 2.89, "polarisation_of_plasmon_and_onset": "across c", "lowest_plasmon_eV": 10.93, "interband_onset_eV": null, "reflectance_percent": {"450 nm": 50, "550 nm": 62, "633 nm": 60, "650 nm": 61}, "permittivity_at_633_nm": {"ε1": -6.3, "ε2": 19}, "dip_in_reflectance": {"wavelength_nm": 460, "reflectance_percent": 50}, "interband_ε2": {"0.5 eV": 44, "0.75 eV": 37, "1 eV": 25, "1.25 eV": 25, "1.5 eV": 35, "2 eV": 19, "3 eV": 13, "5 eV": 4.2}, "plasmonic_quality_−ε1/ε2_at_633_nm": 0.33, "colour_CIELAB": {"L*": 82, "a*": -3, "b*": 9, "C*": 10}, "sunlight_absorbed_by_an_opaque_piece_percent": 39, "daylight_through_a_10_nm_film_percent": 26, "width_of_hyperbolic_range_eV": 0.0, "absorption_of_a_small_sphere_in_water_um2_per_um3": {"400 to 700 nm": 19, "700 to 1350 nm": 5.0}, "mean_interband_ε2_from_800_to_2500_nm": 32}, "ground_state": {"method": "r²SCAN", "program": "dft", "energy_above_hull_meV_per_atom": 0, "magnetic_order": "none"}, "notes_on_the_results": {"notes": ["The free electrons' plasma energy is 4.30 eV (4.9 across c and 2.9 along c). The plasmon is given for light polarised across c, where the crystal conducts best. That polarisation's ε₁ first rises through zero at 1.12 eV, but with an ε₂ of 17 that is too damped to count as a plasmon. The lowest zero that is sharp, or has little loss, is the plasmon at 10.93 eV.", "Up to 8 eV, the mean ε₂ of the transitions between bands has a local peak of 36 at 1.5 eV. For light polarised across c, the ε₂ of the transitions between bands is already over 1 at 0.3 eV, the lowest energy that is looked at, so no onset is given. A clear window, in which it stays under 1 just above the plasmon, is looked for only where the plasmon lies under 5 eV.", "At 633 nm, depending on the polarisation, it reflects 61% across c and 58% along c, a contrast of 3 points.", "The absorption of a small sphere of it in water has no strong, clear peak between 0.5 and 5 eV, but rises to 118 μm² per μm³ by 5 eV. The sphere's plasmon needs ε₁ near −3.5 and a small ε₂.", "From 0.36 eV to 0.89 eV, ε₁ is negative for one polarisation and positive for another, and that is the widest of several such stretches. But to count as hyperbolic it has to be larger in size than ε₂ in both, and no such range is 0.05 eV wide. Within that stretch it comes nearest at 0.48 eV, where ε is −71 + 58i across c and 19 + 63i along c."]}, "run_times": {"this_property": ["r²SCAN single point with independent-particle optics (10 atoms, 256 k-points, 128-point k-mesh for the optics, 164 bands, k·p interpolation between the k-points): 1.9 min on 4 vCPUs (AMD EPYC)."]}}